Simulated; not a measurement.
{"formula": "Sc2W3O12", "space_group": "Pbcn", "property": "orbital make-up of the electronic states", "method": {"name": "r²SCAN, with Löwdin's projections of the states", "program": "our DFT code", "known_error": "In our tests on 61 crystals, our DFT code and VASP agreed within 0.05 eV on a centre and 1 point on a share nine times in ten, but another choice of orbitals often changes a share by 10 to 60% of itself, and typically moves a centre by 0.1 eV, or by 0.3 for an early metal's d and 0.7 for a metal's p."}, "notes": ["Our DFT code projects the states on free atoms' orbitals, made orthogonal by Löwdin's method, and our own script averages over energy, so counts and shares are approximate.", "A shell's centre is the mean energy of the middle 80% of its filled states, over all its element's atoms, and its marks are the means around their 10% and 90% points. Its count includes its share of the bonds, so a formally empty shell has one too.", "What a shell has below the lowest energy that is counted, as in the 2s bands of N, O and F, is left out, so its count can be short.", "Energies are from the valence-band top, and states are counted down to −12 eV. A shell may have gaps between its marks, so its centre is a mean and needn't be a level. Weight in a distant band can pull a mark far out, and the centre too.", "The shares of the highest filled and the lowest empty state are means over any states that are degenerate with them. Those within 0.3 eV can differ, since a flatter band nearby can outweigh that state.", "The rest of the states lies in shells that aren't named, such as most elements' outer s, or in no orbital, as between the atoms. Most metals' empty p shells aren't projected on, so their neighbours' counts and shares take in part of that weight.", "The d shell of Sc is wide enough to take in part of the neighbours' states, so its weight in the filled states can be too high.", "These states are calculated without spin–orbit coupling, which would split W 5d.", "The remaining notes are on the crystal's structure and ground state.", "In a wide-gap oxide of Ti, V, Nb, Ta, Mo or W, the gap in r²SCAN is typically 0 to 15% below the measured edge of absorption, by our tests."], "structure": {"cell": {"a": 13.365, "b": 9.621, "c": 9.718}, "sites": [["Sc", "8d", 0.119, 0.2493, 0.0342], ["W", "4c", 0, 0.9755, 0.25], ["W", "8d", 0.1444, 0.3959, 0.3809], ["O", "8d", 0.0275, 0.3216, 0.4247], ["O", "8d", 0.0604, 0.1301, 0.8742], ["O", "8d", 0.0904, 0.0828, 0.1689], ["O", "8d", 0.1397, 0.4219, 0.9081], ["O", "8d", 0.1692, 0.3634, 0.2044], ["O", "8d", 0.2392, 0.3212, 0.4853]], "relaxed_in": "r²SCAN", "starting_structure": "a measured one from the Crystallography Open Database"}, "values": {"filled_shells": {"Sc 3d": {"electrons_per_atom": 1.1, "centre_eV": -2.65, "lower_mark_eV": -4.0, "upper_mark_eV": -0.9}, "W 5d": {"electrons_per_atom": 3.1, "centre_eV": -3.41, "lower_mark_eV": -4.1, "upper_mark_eV": -2.6}, "O 2p": {"electrons_per_atom": 4.8, "centre_eV": -1.87, "lower_mark_eV": -3.8, "upper_mark_eV": -0.3}}, "shares_within_0.3_eV_of_the_valence_band_top_percent": {"O 2p": 98, "the rest": 1}, "shares_within_0.3_eV_of_the_conduction_band_bottom_percent": {"W 5d": 42, "Sc 3d": 41, "O 2p": 15, "the rest": 2}, "shares_of_the_highest_filled_state_percent": {"O 2p": 99, "the rest": 1}, "shares_of_the_lowest_empty_state_percent": {"Sc 3d": 45, "W 5d": 42, "O 2p": 11, "the rest": 2}}, "ground_state": {"method": "r²SCAN", "program": "our DFT code", "energy_above_hull_meV_per_atom": 0, "magnetic_order": "none"}, "run_times": {"this_property": ["Our DFT code, r²SCAN single point with density of states (68 atoms, 3×3×3 k-mesh, 180-point k-mesh for the density of states): 4.1 min on 16 vCPUs (AMD EPYC)."]}}